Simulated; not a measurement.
{"formula": "Ca10Si3O12(SO4)3F2", "space_group": "P-6", "property": "lattice thermal conductivity", "of": {"temperature_K": 300}, "method": {"name": "harmonic phonons by finite displacements in r²SCAN", "program": "Our DFT code for the forces and phonopy 4.13 for the interpolation, with our own scripts for the force constants and sums", "known_error": "In our tests of r²SCAN, 11 of 136 crystals with a measured structure had an imaginary mode, and in 7 crystals whose lowest mode was at 20i to 73i cm⁻¹, VASP's lay within 9 cm⁻¹ of it."}, "notes": ["The remaining notes are on the crystal's structure and ground state.", "The gap in r²SCAN is typically 20 to 30% too narrow, by our tests."], "caution": "Some of these results are doubtful; see the notes after them.", "structure": {"cell": {"a": 9.408, "c": 6.916}, "sites": [["Ca", "2g", 0, 0, 0.2243], ["Ca", "2h", "1/3", "2/3", 0.227], ["Ca", "3j", 0.4224, 0.0857, 0], ["Ca", "3k", 0.4308, 0.3462, 0.5], ["Si", "3j", 0.056, 0.6959, 0], ["S", "3k", 0.0433, 0.3003, 0.5], ["O", "3j", 0.1928, 0.1606, 0], ["O", "3j", 0.197, 0.453, 0], ["O", "3k", 0.074, 0.8677, 0.5], ["O", "3k", 0.1623, 0.4779, 0.5], ["O", "6l", 0.0014, 0.5788, 0.1922], ["O", "6l", 0.3153, 0.0644, 0.3288], ["F", "1e", "2/3", "1/3", 0], ["F", "1f", "2/3", "1/3", 0.5]], "relaxed_in": "r²SCAN", "starting_structure": "a calculated one from the Materials Project"}, "values": {"conductivity_W_per_m_K": null}, "ground_state": {"method": "r²SCAN", "program": "our DFT code", "energy_above_hull_meV_per_atom": 11, "magnetic_order": "none"}, "notes_on_the_results": {"notes": ["No conductivity was calculated, since the Boltzmann equation needs every phonon to be real.", "There are imaginary modes at 2 of the 4 wavevectors that were calculated. The lowest calculated mode is 27i cm⁻¹ at Γ. It has 70% of its kinetic energy on O and 26% on Ca. O moves furthest. So the crystal would distort at 0 K, unless zero-point motion prevents it. Heat can make such a structure stable, which harmonic phonons can't show."]}, "run_times": {"this_property": ["Our DFT code, r²SCAN single point, 214 runs: from 22 s (42 atoms, 48 k-points) to 66 s (84 atoms, 24 k-points) on 16 vCPUs, summing to 2.6 h.", "Our DFT code, r²SCAN DFPT permittivity and Born charges with their ground state (42 atoms, 36 k-points, further k-points of its own for the field's response): 23 s on 16 vCPUs (AMD EPYC).", "phonopy, phonon spectrum and thermal properties from given force constants (42 atoms): 13 s on 4 vCPUs (AMD EPYC).", "phonopy, phonon density of states from given force constants (42 atoms): 6 s on 4 vCPUs (AMD EPYC).", "Together these used 41 vCPU-hours."]}}